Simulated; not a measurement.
{"formula": "Rb3Ca2H4F3", "space_group": "Immm", "property": "band gap", "method": {"name": "HSE06, without phonons or spin–orbit coupling, but for the values that name the coupling", "program": "dft"}, "notes": ["HSE06's band edges were sought on its k-mesh, at points where the ground state's bands lie at or near their edges, and where its own levels pointed to a narrower gap. So a place that symmetry doesn't fix is usually taken from those bands, and is only rough.", "Coordinates of k are in the reciprocal axes of the conventional cell."], "structure": {"cell": {"a": 4.461, "b": 4.462, "c": 23.573}, "sites": [["Rb", "2a", 0, 0, 0], ["Rb", "4i", 0, 0, 0.1848], ["Ca", "4i", 0, 0, 0.4054], ["H", "4i", 0, 0, 0.3076], ["H", "4j", 0.5, 0, 0.4059], ["F", "2c", 0.5, 0.5, 0], ["F", "4j", 0.5, 0, 0.093]], "relaxed_in": "r²SCAN", "starting_structure": "a calculated one from the Alexandria database"}, "values": {"band_gap_eV": 4.93, "gap_type": "indirect", "valence_top_at": "near k = (0, 0.41, 0.11)", "conduction_bottom_at": "near k = (0.5, 0, 0.06)", "least_direct_gap_eV": 4.98, "least_direct_gap_at": "near k = (0.48, 0, 0.91)", "band_gap_with_spin_orbit_eV": 4.93}, "ground_state": {"method": "r²SCAN", "program": "dft", "energy_above_hull_meV_per_atom": 1, "band_gap_eV": 4.27, "magnetic_order": "none"}, "notes_on_the_results": {"notes": ["Spin–orbit coupling doesn't change the gap in r²SCAN on this structure, and so is taken not to change HSE06's."], "on_the_method": {"known_error": "In our tests on ten ionic halides to which it gave 4 to 6 eV, HSE06 was 1.1 to 2.6 eV narrower than the measured band gap."}}, "run_times": {"this_property": ["HSE06 single point with band energies (12 atoms, 25 k-points, bands at 10 k-points): 19 s on 16 vCPUs (Intel Xeon).", "r²SCAN+SOC single point with band energies (12 atoms, 35 k-points, with a search for the band edges over many further k-points): 21 s on 16 vCPUs (Intel Xeon).", "Together these used 11 vCPU-minutes.", "Of these, the runs added for a study of the band edges with spin–orbit coupling (methods run: r²SCAN+SOC) used 5.6 vCPU-minutes.", "A calculation may also rest on runs that weren't added for it."]}}